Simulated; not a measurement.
{"step": "W(CH2)(CH3)* → W(CH3)* + CH2*", "face": "tetragonal WSi₂(112)", "about": "Part of a network of reactions for the thermal atomic layer deposition of WSi2 on itself. The slab was cut from the crystal at rev-vdW-DF2's lattice (a = 3.226, c = 7.858 Å), and is 8.4 Å thick, with its lowest 57% of atoms held and Si outermost. In rev-vdW-DF2 it had the lowest surface energy of 19 endings of 9 low-index faces that aren't polar, each in its smallest cell, at chemical potentials midway between those of the film's equilibria with its two neighbouring solids. In rev-vdW-DF2's tests of this slab with Cl, CO and an adatom, a finer k-mesh than the energies' moved an energy of adsorption by up to 0.005 eV (0.3%), a wider cell (where the site was the same) by 0.04 eV (2.4%), and more held layers by 0.09 eV (5.5%), where the percentages are of those energies' mean size. Its outer atoms shift off their symmetric places, in patterns that lie within 0.02 eV a cell of one another. The film is taken to be this form of the crystal, though it may grow in another, or be amorphous.", "method": "Plane-wave PAW DFT in our DFT code. rev-vdW-DF2 made the structures and vibrations, from starts that learned potentials proposed, and r²SCAN+rVV10, optB88-vdW and RPBE are single points on those structures. optB88-vdW is close kin to rev-vdW-DF2, so their agreement shows little, and RPBE has no dispersion, so it binds large fragments too weakly. A star marks what is adsorbed. Each fragment is alone in its cell on a clean face, where a film that grows is crowded and rough. Energies are electronic, with no zero-point energy unless they say so. The slab is W24Si60, with its lowest 48 atoms held, in a cell of 1.24 nm² by 25 Å, with a dipole correction. Its k-mesh is 2×2 shifted for structures and 3×3 for energies, which are extrapolated from a Gaussian smearing of 0.2 eV. Each energy had a search for lower electronic states. rev-vdW-DF2's also tested for a magnet, and the other methods have spin only where it found one. Wavenumbers are with the slab held still, so by the reduced mass the stretch of a bond to one of its atoms is too low, by up to about half where that atom is much the lighter. Reactants and products are each at their lowest found, and apart, from runs that aren't among those timed here. Atoms count as bonded within 1.22 times the sum of their covalent radii plus 0.1 Å, and hollows of different stacking aren't told apart.", "search": "The learned potential PET-MAD began 18 scans and 40 guesses with the bonds half made, and refined the lowest, which it also tried at 24 other places. Another learned potential climbed from 32 copies of the lowest tops. DFT tried 2 of the lowest paths, and a lower one may exist. Moves between sites and conformers are taken to be faster than the step. One calculator jumped between all these structures, which is the likely cause of any warning on its trajectory's energy.", "known_errors": ["Against 15 barriers of small molecules on Ru, Rh, Ir and NiAl, derived from measurements (three are those of functionals that match molecular beams, one of them RPBE), the mean absolute error was 0.41 eV (46% of the mean size) in rev-vdW-DF2, 0.50 (55%) in r²SCAN+rVV10, 0.35 (39%) in optB88-vdW and 0.16 (18%) in RPBE. On average rev-vdW-DF2 put the 7 from the gas 0.56 eV (77%) too low, the 5 splittings on the surface 0.29 eV (31%) too low and the 3 recombinations 0.28 eV (22%) too high. In rev-vdW-DF2, 29 differences between them of over 0.2 eV (0.87 on average) were 58% off, and 86% had the right sign. So rev-vdW-DF2 missed our pass mark (0.2 eV and 25%, with differences under 50% off and 85% right in sign). RPBE met it. Trends between faces are barely tested. No measured case had a halogen, a precursor or a large ligand, or was on Mo or a silicide.", "In all 26 whole reactions that were checked against tabulated enthalpies (of metal halides, carbonyls and RuO₄), all four methods put the way from the gaseous precursor to the film too far uphill, by a mean 1.6 to 1.9 eV a molecule (47% to 57% of the mean size). Their spread doesn't show this error, and how it's shared among the steps is unknown.", "A random 162 steps were searched again on PET-MAD alone, about three times as hard and from another seed. In rev-vdW-DF2 its top was over 0.1 eV lower (about 14% of a typical barrier) in 24, and that much higher in 11. Only 10 of the lower ones were converged saddles that lead to the products, and those were at most 0.5 eV lower.", "As a test of the program alone, VASP made r²SCAN+rVV10 single points on the same structures for 1099 steps of smaller fragments without spin. Its barriers differed from our DFT code's by a mean 0.004 eV (0.6% of their mean size), and by at most 0.03."], "outcome": "The top is a saddle that was converged on DFT's forces, with a negative curvature along its mode. DFT relaxations from its two sides gave the structures before and after it. Those could stop at 0.05 eV/Å, so either may be a shelf and no true minimum.", "top_above_the_reactants_eV": {"rev-vdW-DF2": 1.22, "r²SCAN+rVV10": 1.39, "optB88-vdW": 1.19, "RPBE": 1.11, "range": "0.28 eV, 23% of their mean size (0.20 eV without RPBE)"}, "reaction_energy_eV": {"rev-vdW-DF2": 0.13, "r²SCAN+rVV10": 0.15, "optB88-vdW": 0.13, "RPBE": 0.07, "range": "0.08 eV, 67% of their mean size (0.02 eV without RPBE)", "signs": "agree"}, "rates": {"about": "By transition-state theory, at kT/h over the highest in free energy of the top and the two sides, with no tunnelling, diffusion or count of equivalent paths. Where two fragments meet, a constant is per site, and is to be multiplied by both coverages. The adsorbate's atoms vibrate harmonically on a rigid slab, with imaginary modes and those under 50 cm⁻¹ raised to that, which understates the entropy of what is loosely bound.", "°C": [200, 300, 400], "forward": {"rev-vdW-DF2_zero_point_change_to_the_top_eV": -0.05, "rev-vdW-DF2_prefactor_over_the_top_at_300_°C_per_s": "3.4e+13", "log10_rate_constant_per_s": {"rev-vdW-DF2": [1.0, 3.2, 4.8], "r²SCAN+rVV10": [-0.8, 1.8, 3.6], "optB88-vdW": [1.3, 3.5, 5.1], "RPBE": [2.2, 4.2, 5.7], "range": [3.0, 2.4, 2.1], "range_without_RPBE": [2.1, 1.7, 1.5]}}, "backward": {"rev-vdW-DF2_zero_point_change_to_the_top_eV": -0.05, "rev-vdW-DF2_prefactor_over_the_top_at_300_°C_per_s": "1.1e+13", "log10_rate_constant_per_s": {"rev-vdW-DF2": [1.9, 3.9, 5.3], "r²SCAN+rVV10": [0.3, 2.6, 4.2], "optB88-vdW": [2.3, 4.2, 5.6], "RPBE": [2.4, 4.3, 5.7], "range": [2.1, 1.7, 1.5], "range_without_RPBE": [2.0, 1.6, 1.4]}}}, "in_rev-vdW-DF2": {"apart": {"W(CH2)(CH3)*": "W to 5 Si and 2 W; C to 1 Si", "W(CH3)*": "W to 5 Si and 2 W", "CH2*": "C to 2 Si"}, "along_the_path": {"before": {"eV_against_the_top_on_the_structures_mesh": -1.21, "parting_W1–C2_Å": 2.14, "bonded": "W to 5 Si and 2 W; C to 1 Si"}, "top": {"eV_against_the_top_on_the_structures_mesh": 0.0, "parting_W1–C2_Å": 3.41, "bonded": "W to 5 Si and 2 W; C to 1 Si"}, "after": {"eV_against_the_top_on_the_structures_mesh": -1.17, "parting_W1–C2_Å": 4.11, "bonded": "W to 5 Si and 2 W; C to 2 Si"}}, "at_the_top": {"bonds_to_the_slab_Å": {"W1–Si(s)": [2.48, 2.48, 2.56, 2.59, 2.61], "W1–W(s)": [3.19, 3.25], "C2–Si(s)": [1.8]}, "own_bonds_Å": {"C2–H3": 1.1, "C2–H4": 1.1, "W1–C5": 2.12, "C5–H6": 1.1, "C5–H7": 1.1, "C5–H8": 1.11}, "bader_charge_e": -0.78, "bader_charges_e": {"W1": 0.48, "C2": -0.93, "H3": 0.04, "H4": 0.04, "C5": -0.45, "H6": 0.02, "H7": 0.02, "H8": 0.0}, "work_function_eV": {"clean": 4.63, "with_it": 4.45}, "d_band_centre_of_the_bonded_atoms_when_clean_eV": -0.31, "largest_move_of_a_slab_atom_Å": 0.3, "wavenumbers_cm-1": "182i 72 91 128 135 137 143 162 405 415 478 532 648 666 697 1118 1321 1337 1359 2860 2966 3003 3009 3101", "structure_Å": "W1 0.00 0.00 0.76; C2 -2.98 1.33 1.78; H3 -3.64 0.68 2.36; H4 -2.61 2.21 2.30; C5 0.23 -0.33 2.85; H6 -0.51 -0.99 3.33; H7 1.24 -0.69 3.11; H8 0.10 0.69 3.26; Si(s) -0.06 0.04 -1.84; W(s) -0.83 2.46 -1.20; W(s) 2.40 -0.74 -1.20; Si(s) -1.66 -1.55 -0.49; Si(s) 1.54 1.60 -0.34; Si(s) -2.34 0.85 0.17; Si(s) 0.74 -2.25 0.02"}}, "doubts": ["Some of these results are doubtful; see the notes after them."], "notes_on_the_results": {"doubts": ["CH2* moves distant atoms of the slab by up to 0.41 Å, so its energy may include a change of the face itself."]}, "run_times": ["a search for a fragment's poses with the learned potential PET-MAD (92 atoms): 647 s on 16 vCPUs (Intel Xeon).", "a search for a step's saddles with the learned potential PET-MAD (92 atoms): 1,037 s on 16 vCPUs (AMD EPYC).", "rev-vdW-DF2 search for a saddle and its ends in our DFT code, with the learned potential PET-MAD choosing the steps, 2 runs (92 atoms): 450 to 3,339 s each on 16 vCPUs (AMD EPYC, Intel Xeon).", "rev-vdW-DF2 relaxation of a slab in our DFT code (84 atoms): 26 s on 16 vCPUs (AMD EPYC).", "rev-vdW-DF2 single point on a slab in our DFT code, with a search for lower electronic states, 3 runs (84 to 92 atoms): 16 to 306 s each on 16 vCPUs (AMD EPYC).", "r²SCAN+rVV10 single point on a slab in our DFT code, with a search for lower electronic states, 2 runs (84 to 92 atoms): 82 to 150 s each on 16 vCPUs (AMD EPYC).", "optB88-vdW single point on a slab in our DFT code, with a search for lower electronic states, 2 runs (84 to 92 atoms): 29 to 49 s each on 16 vCPUs (AMD EPYC).", "RPBE single point on a slab in our DFT code, with a search for lower electronic states, 2 runs (84 to 92 atoms): 19 to 44 s each on 16 vCPUs (AMD EPYC).", "searches for saddles and their ends with a learned potential, and not DFT (92 atoms): 26 s on one shared H100.", "rev-vdW-DF2 force constants of an adsorbate by finite differences in our DFT code, 2 runs (92 atoms): 427 to 439 s each on 16 vCPUs (AMD EPYC)."]}